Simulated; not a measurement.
{"formula": "C2H6CdCl2N10", "space_group": "P2_1/c", "property": "Bader charges", "method": {"name": "r²SCAN+rVV10, with Bader's analysis of the density", "program": "our DFT code", "known_error": "In our tests on over 100 crystals, our DFT code's and VASP's mean charges of an element differed by 0.01 e in the median, and by about 0.3 e at most, in perchlorates, where our DFT code's match a calculation with all the electrons."}, "notes": ["Sites are numbered by element in the order of the structure's list, and are given only where an element's atoms differ by 0.05 e or more.", "A Bader charge is not an oxidation state: in a salt it's usually smaller, and in an alloy it also counts how the atoms share the space.", "Our own script averages the atoms' charges, and gives any maximum of the density on a bond between two like atoms of a non-metal or metalloid to those atoms.", "The remaining notes are on the crystal's structure and ground state.", "The gap in r²SCAN+rVV10 is typically 20 to 30% too narrow, by our tests."], "structure": {"cell": {"a": 3.677, "b": 16.518, "c": 8.301, "beta": 109.66}, "sites": [["Cd", "2a", 0, 0, 0], ["C", "4e", 0.3795, 0.1544, 0.2846], ["N", "4e", 0.0522, 0.6924, 0.4497], ["N", "4e", 0.0858, 0.2421, 0.6301], ["N", "4e", 0.1182, 0.1266, 0.1396], ["N", "4e", 0.3577, 0.236, 0.2779], ["N", "4e", 0.3954, 0.6101, 0.0866], ["H", "4e", 0.1902, 0.6378, -0.0118], ["H", "4e", 0.3564, 0.5514, 0.1126], ["H", "4e", 0.5283, 0.2218, 0.8617], ["Cl", "4e", 0.3407, 0.0552, 0.7906]], "relaxed_in": "r²SCAN+rVV10", "starting_structure": "a measured one from the Crystallography Open Database"}, "values": {"mean_charges_e": {"Cd": 1.25, "C": 1.66, "N": -0.63, "H": 0.51, "Cl": -0.68}, "charges_of_unlike_sites_e": {"N1": -0.13, "N2": -0.1, "N3": -0.75, "N4": -0.87, "N5": -1.31, "H1": 0.5, "H2": 0.48, "H3": 0.56}, "mean_basin_volumes_Å3": {"Cd": 15.3, "C": 4.8, "N": 13.4, "H": 2.8, "Cl": 30.7}}, "ground_state": {"method": "r²SCAN+rVV10", "program": "our DFT code", "energy_above_hull_meV_per_atom": 198, "magnetic_order": "none"}, "run_times": {"this_property": ["Our DFT code, r²SCAN+rVV10 single point with Bader charges (42 atoms, 80 k-points): 26 s on 16 vCPUs (AMD EPYC)."]}}